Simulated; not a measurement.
{"formula": "In2O3", "space_group": "Pbcn", "property": "Bader charges", "method": {"name": "r²SCAN, with Bader's analysis of the density", "program": "our DFT code", "known_error": "In our tests on over 100 crystals, our DFT code's and VASP's mean charges of an element differed by 0.01 e in the median, and by about 0.3 e at most, in perchlorates, where our DFT code's match a calculation with all the electrons."}, "notes": ["A Bader charge is not an oxidation state: in a salt it's usually smaller, and in an alloy it also counts how the atoms share the space.", "Our own script averages the atoms' charges, and gives any maximum of the density on a bond between two like atoms of a non-metal or metalloid to those atoms.", "The remaining notes are on the crystal's structure and ground state.", "The gap of an oxide of Zn, Cd, In or tetravalent Sn in r²SCAN is often half the real one."], "caution": "The crystal's structure or ground state is in some doubt; see the notes after the results.", "values": {"mean_charges_e": {"In": 1.95, "O": -1.3}, "mean_basin_volumes_Å3": {"In": 11.9, "O": 12.7}}, "structure": {"cell": {"a": 7.974, "b": 5.516, "c": 5.611}, "sites": [["In", "8d", 0.1146, 0.2475, 0.0288], ["O", "4c", 0, 0.9573, 0.25], ["O", "8d", 0.1508, 0.3904, 0.3955]], "relaxed_in": "r²SCAN", "starting_structure": "a calculated one from the Materials Project"}, "ground_state": {"method": "r²SCAN", "program": "our DFT code", "energy_above_hull_meV_per_atom": 39, "magnetic_order": "none"}, "notes_on_the_results": {"notes": ["The remaining notes are on the crystal's structure and ground state.", "The crystal lies 39 meV per atom above another structure of this formula, a measured one (COD 2310009) in space group Ia-3."]}, "run_times": {"this_property": ["Our DFT code, r²SCAN single point with Bader charges (20 atoms, 150 k-points): 30 s on 4 vCPUs (Intel Xeon)."]}}